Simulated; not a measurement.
{"formula": "Pt3Si", "space_group": "Pnma", "property": "vacancy", "of": {"defect": "Si vacancy", "charge": 0}, "method": {"name": "r²SCAN supercell, relaxed in a fixed cell", "program": "dft", "known_error": "In 25 pure metals the vacancy's energy was 0.3 eV from the measured one on average and up to 1.1 eV off; no alloy or metallic compound was checked, and of magnetic compounds only two oxides, whose O vacancies were 0.3 and 0.9 eV too high."}, "notes": ["It is in a supercell of 64 atoms that repeats every 11.0 Å.", "In the compound the chemical potential of Si is at most its element's, and wherever it is lower, the vacancy costs less by as much.", "The values leave out spin–orbit coupling."], "values": {"formation_energy_with_its_atom_put_in_its_element_eV": 2.45, "the_same_with_no_atom_moved_eV": 2.82, "element_as": "Si (space group Fd-3m)", "change_of_net_moment_muB": 0.0}, "structure": {"cell": {"a": 5.656, "b": 7.574, "c": 5.54}, "sites": [["Pt", "4c", 0.0043, 0.25, 0.0796], ["Pt", "8d", 0.1807, 0.0482, 0.6867], ["Si", "4c", 0.4127, 0.25, -0.0023]], "relaxed_in": "r²SCAN", "starting_structure": "a calculated one from the Materials Project"}, "ground_state": {"method": "r²SCAN", "program": "dft", "energy_above_hull_meV_per_atom": 72, "magnetic_order": "none"}, "notes_on_the_results": {"notes": ["Relaxing moves the nearest atoms: 8 Pt by between 0.26 Å inwards and 0.02 Å outwards.", "A learned potential (PET-OMat) gave DFT its first guess, and found no other low minimum by pushing the atoms around this vacancy."]}, "run_times": {"this_property": ["The learned potential PET-OMat, relaxations of a supercell with a vacancy (63 atoms, 1 defect position): 40 s on 16 vCPUs (AMD EPYC).", "r²SCAN relaxation in a fixed cell, 2 runs (16 k-points, 5 steps): 62 s (63 atoms) and 65 s (64 atoms) on 16 vCPUs (AMD EPYC).", "r²SCAN single point, 5 runs: from 18 s (16 atoms, 576 k-points) to 3.5 min (63 atoms, 144 k-points) on 16 vCPUs (AMD EPYC), summing to 7.5 min.", "r²SCAN single point (16 atoms, 64 k-points): 16 s on 4 vCPUs (AMD EPYC).", "Together these used 2.8 vCPU-hours.", "Its runs, timed or not, include those on the perfect crystal, but not any shared ones behind its element's energy."]}}